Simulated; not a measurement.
{"property": "cleavage", "host": "VC", "host_structure": "rock-salt", "plane": "(1 1 1)", "series": ["The cleavage of rock-salt VC", "The cleavage of rock-salt crystals on (1 1 1)"], "definition": "The work of separation is the energy to part the crystal at a cut, per unit area, and so is the sum of the two new faces' energies. The rigid one moves the two sides apart with no atom relaxed, and the traction is its slope with the opening. The cut is the one with the lowest relaxed work that was found in the plane's own cell, and the lowest work also counts any wider cell that was searched. Griffith's toughness is the stress intensity at which a sharp mode-I crack on this plane releases the lowest work, by anisotropic elasticity in plane strain. It is given as a range over the directions of the crack's front. It leaves out lattice trapping and plastic flow, so a ductile metal's real toughness is far higher. The z axis is the plane's normal, so a slab's upper face is (1 1 1).", "method": "r²SCAN in VASP 6.6.1 (a patched build), on 14 atoms that are 16.8 Å thick, in a cell of 2.93 × 2.93 Å at 60°, with about 12.5 Å of vacuum once they're apart. The learned potential PET-MAD ranked 1 cut of the plane's own cell, and searched the lowest for other forms, in 58 relaxations from shakes and bursts of heat. It searched 1 doubled cell and the 2×2 one likewise, for reconstructions and stepped cuts, in 932 more. r²SCAN then relaxed the starts that are listed, and every value and structure here is DFT's. No atom was added or removed, and a reconstruction of a longer period would be missed. Proposed forms in which a layer peels off were left out, since in a metastable crystal they begin another phase. So were clean faces on which the search's heat or hard shakes had put an atom on another element's site, or sunk one metal below another, which takes diffusion. The slab's middle, with 4 of its atoms, was held as in the crystal. The rest was relaxed on 100 k-points, and the energy is on 256 k-points, with Methfessel–Paxton smearing of 0.2 eV and, where its faces differ, a dipole correction. A relaxation had that only if the slab has a gap and its two vacuum levels differ by over 1 eV. The closed cell has the same points in the plane, and its cut was opened by lengthening its third vector, with fewer points along that as it opens, which can move the curve's tail by up to 3% of the work. All values are from plane waves to 600 eV and the PAW datasets V_sv_GW and C_GW_new. Stresses were corrected for the basis's Pulay stress. Moments, parallel on each face, were tried on any d elements among the atoms that lose bonds, and then also on any C or N that loses about three or more. A magnetic state is given if it's over 4 meV lower, so where moments are just setting in, a traction can be too high by a few per cent of the peak. PBEsol, RPBE and r²SCAN+rVV10 repeated the key energies, and the traction at r²SCAN's peak, as single points on its structures, strained to their own lattices, but for r²SCAN+rVV10, which is on r²SCAN's. The other functionals had the starting moments of r²SCAN's magnetic states, and tried no others. Bader's charges are from critic2. Neighbours are listed out to 2.53 Å, or to 1.22 times the nearest one's distance if that is more, and gaps are those on the k-mesh. There is no spin–orbit coupling, zero-point motion or temperature.", "known_errors": "The main method missed its check against published measurements, most of them taken from abstracts or at second hand: Griffith's toughness was off by 64% (1.3 MPa√m) at the median of 12 measured planes of metallic crystals, and too low in 9, as plastic flow adds to the real one, and the order was right in 60% of the pairs whose measurements differ by over 30%. The plane of lowest toughness was one that is seen to cleave most readily in 36 of 47 crystals. In a sample of planes, a finer k-mesh or a thicker slab moved the work by under 1%, but by 3% where a face reconstructs deeply. Single points in a second code, our DFT code, on the same structures gave most works within 2%, and all within about 4%. With dispersion a slab still attracts its images: twice the vacuum raised such functionals' works by up to 0.013 J/m², which is 3% of a layered crystal's. A harder search of the wider cells was then added wherever a wider form competes, except in metallic elements, but such a plane may have a still lower one. The traction is that of the cut of the lowest rigid work, and on the learned potential another cut's peak is over 10% lower in 4% of planes.", "doubts": ["Some of these results are doubtful; see the notes after them."], "rigid_work_of_separation_J_per_m2": {"r2SCAN": 10.52, "PBEsol": 10.74, "RPBE": 9.2, "r2SCAN+rVV10": 11.19}, "relaxed_work_of_separation_J_per_m2": {"r2SCAN": 8.85, "PBEsol": 9.32, "RPBE": 7.73, "r2SCAN+rVV10": 9.54}, "relaxed_work_of_separation_in_a_wider_cell_J_per_m2": {"r2SCAN": 5.78, "PBEsol": 6.12, "RPBE": 4.72, "r2SCAN+rVV10": 6.5}, "agreement_on_the_lowest_work": "The methods span 1.78 J/m², or 31% of their mean size.", "peak_traction_GPa": {"r2SCAN": 72.9, "PBEsol": 75.6, "RPBE": 66.4, "r2SCAN+rVV10": 74.7}, "agreement_on_the_traction": "The methods span 9.2 GPa, or 13% of their mean size.", "opening_at_the_peak_r2SCAN_ang": 0.64, "Griffith_toughness_r2SCAN_MPa_sqrt_m": [1.81, 1.81], "stiffness_along_the_normal_r2SCAN_GPa": 597, "cut": {"bonds_broken_in_the_cell": "3 V–C of 2.07 Å", "outermost_atoms": "1 C on the upper face and 1 V on the lower", "gap_between_its_atomic_planes_ang": 1.2, "bonds_broken_per_nm2": 40.3, "rigid_work_per_broken_bond_r2SCAN_eV": 1.63}, "perfect_crystal_r2SCAN": {"space_group": "Fm-3m (225)", "conventional_cell_to_which_the_indices_refer": {"a_ang": 4.145}, "atoms": [{"element": "V", "neighbours_ang": "6 C at 2.072", "bader_charge_e": 1.6}, {"element": "C", "neighbours_ang": "6 V at 2.072", "bader_charge_e": -1.6}]}, "rigid_opening_r2SCAN": {"columns": ["opening_ang", "energy_J_per_m2", "traction_GPa", "largest_moment_muB"], "rows": ["0 | 0.0 | 0.04 | –", "0.15 | 0.279 | 34.5 | –", "0.3 | 0.984 | 57.1 | –", "0.45 | 1.906 | 68.1 | 0.59", "0.6 | 2.97 | 72.8 | 0.72", "0.64 | 3.263 | 72.9 | 0.76", "0.8 | 4.412 | 70.0 | 0.88", "1.05 | 6.035 | 58.8 | 1.03", "1.4 | 7.76 | 40.1 | 1.13", "1.9 | 9.215 | 19.7 | 1.04", "2.6 | 10.042 | 6.56 | 0.95", "3.6 | 10.391 | 1.4 | 0.88", "apart | 10.522 | – | 0.77"]}, "starts_on_the_coarser_mesh_r2SCAN": [{"start": "the rigid cut", "work_J_per_m2": 9.21}, {"start": "the potential's lowest", "work_J_per_m2": 8.85, "ended": "as the one given"}, {"start": "a shake of the best", "work_J_per_m2": 8.85}, {"start": "the potential's lowest", "cells": 4, "cut": "another, which is stepped", "work_J_per_m2": 6.08}, {"start": "the potential's lowest", "cells": 4, "work_J_per_m2": 6.43}, {"start": "the potential's lowest", "cells": 4, "cut": "another, which is stepped", "work_J_per_m2": 5.78}, {"start": "a trial of moments", "cells": 4, "cut": "another, which is stepped", "work_J_per_m2": 5.78, "ended": "as the one given"}, {"start": "a trial of moments that has some on C or N", "cells": 4, "cut": "another, which is stepped", "work_J_per_m2": 5.78}], "relaxed_slab_r2SCAN": {"work_function_eV": {"upper_face": 6.18, "lower_face": 4.53}, "outermost_atoms_of_the_upper_face": [{"element": "C", "depth_ang": 0.0, "moved_outwards_ang": -0.38, "moved_sideways_ang": 1.69, "neighbours_ang": "3 V at 1.896, 1 C at 1.966", "bader_charge_e": -0.86}, {"element": "V", "depth_ang": 0.85, "moved_outwards_ang": -0.04, "moved_sideways_ang": 0.0, "neighbours_ang": "3 C at 1.896, 3 C at 2.024", "bader_charge_e": 1.55}, {"element": "C", "depth_ang": 1.97, "moved_outwards_ang": 0.05, "moved_sideways_ang": 0.0, "neighbours_ang": "1 C at 1.966, 3 V at 2.024, 3 V at 2.088", "bader_charge_e": -1.48}], "outermost_atoms_of_the_lower_face": [{"element": "V", "depth_ang": 0.0, "moved_outwards_ang": -0.16, "moved_sideways_ang": 0.0, "neighbours_ang": "3 C at 1.942", "bader_charge_e": 1.04}, {"element": "C", "depth_ang": 0.95, "moved_outwards_ang": 0.08, "moved_sideways_ang": 0.0, "neighbours_ang": "3 V at 1.942, 3 V at 2.134", "bader_charge_e": -1.77}, {"element": "V", "depth_ang": 2.25, "moved_outwards_ang": -0.02, "moved_sideways_ang": 0.0, "neighbours_ang": "3 C at 2.057, 3 C at 2.134", "bader_charge_e": 1.54}], "structure": {"cell_ang": [[2.931, 0.0, 0.0], [1.465, 2.538, 0.0], [0.0, 0.0, 28.1]], "atoms_ang": ["V 1.464 0.846 6.414", "C -0.001 0.000 7.367", "V 2.930 1.692 8.668", "C 1.464 0.846 9.838", "V 4.395 2.538 11.034", "C 2.930 1.692 12.232", "V 5.860 3.384 13.429", "C 4.395 2.538 14.625", "V 7.326 4.230 15.822", "C 5.860 3.384 17.029", "V 8.791 5.076 18.236", "C 7.326 4.230 19.459", "V 10.257 5.922 20.570", "C 8.791 6.768 21.425"]}}, "slab_in_the_wider_cell_r2SCAN": {"cell": "5.86 × 5.86 Å at 60°", "sort": "a stepped cut, which shares the atoms otherwise between the sides", "work_function_eV": {"upper_face": 4.89, "lower_face": 5.22}, "moment_muB_per_cell": 1.47, "outermost_atoms_of_the_upper_face": [{"element": "C", "depth_ang": 0.0, "neighbours_ang": "3 V at 1.930", "bader_charge_e": -1.27, "moment_muB": 0.0}, {"element": "V", "depth_ang": 1.09, "neighbours_ang": "1 C at 1.930, 2 C at 1.970, 1 C at 2.055", "bader_charge_e": 1.29, "moment_muB": 0.04}, {"element": "V", "depth_ang": 1.22, "neighbours_ang": "3 C at 1.951", "bader_charge_e": 1.13, "moment_muB": 0.7}, {"element": "C", "depth_ang": 2.1, "neighbours_ang": "3 V at 2.055, 3 V at 2.114", "bader_charge_e": -1.82, "moment_muB": 0.01}, {"element": "C", "depth_ang": 2.18, "neighbours_ang": "1 V at 1.951, 2 V at 1.970, 3 V at 2.101", "bader_charge_e": -1.65, "moment_muB": -0.02}], "outermost_atoms_of_the_lower_face": [{"element": "C", "depth_ang": 0.0, "neighbours_ang": "2 C at 1.365, 1 V at 2.066, 2 V at 2.493", "bader_charge_e": -0.76, "moment_muB": 0.0}, {"element": "C", "depth_ang": 0.22, "neighbours_ang": "1 C at 1.365, 1 V at 2.048, 1 V at 2.129, 1 V at 2.145", "bader_charge_e": -0.62, "moment_muB": 0.0}, {"element": "V", "depth_ang": 1.3, "neighbours_ang": "1 C at 1.945, 2 C at 2.048, 2 C at 2.219", "bader_charge_e": 1.52, "moment_muB": 0.01}, {"element": "V", "depth_ang": 1.62, "neighbours_ang": "1 C at 1.950, 1 C at 1.966, 1 C at 2.000, 1 C at 2.129, 1 C at 2.494", "bader_charge_e": 1.31, "moment_muB": 0.15}, {"element": "V", "depth_ang": 1.65, "neighbours_ang": "2 C at 1.958, 1 C at 2.014, 1 C at 2.066, 2 C at 2.146", "bader_charge_e": 1.43, "moment_muB": 0.04}], "structure": {"cell_ang": [[5.861, 0.0, 0.0], [2.931, 5.076, 0.0], [0.0, 0.0, 29.3]], "atoms_ang": ["V 2.865 1.639 7.598", "V 4.396 4.189 7.634", "V 5.927 1.639 7.598", "V 7.327 4.485 7.287", "C 0.157 0.033 6.203", "C 1.465 0.356 5.983", "C 2.774 0.034 6.204", "C 5.905 3.380 8.583", "V 4.396 2.511 9.860", "V 5.876 5.056 9.851", "V 7.327 2.610 9.806", "V 8.777 5.055 9.850", "C 1.466 0.829 8.688", "C 2.887 3.380 8.583", "C 4.396 0.874 8.566", "C 7.327 4.232 11.037", "V 5.859 3.385 12.254", "V 7.327 5.926 12.253", "V 8.794 3.384 12.256", "V 10.257 5.948 12.226", "C 2.934 1.693 11.044", "C 4.396 4.228 11.036", "C 5.858 1.693 11.045", "C 8.792 5.076 13.429", "V 7.327 4.230 14.625", "V 8.792 6.768 14.625", "V 10.257 4.230 14.625", "V 11.723 6.768 14.625", "C 4.396 2.538 13.429", "C 5.861 5.076 13.429", "C 7.327 2.538 13.429", "C 10.257 5.922 15.822", "V 8.792 5.076 16.986", "V 10.257 7.618 16.999", "V 11.722 5.076 17.003", "V 13.189 7.618 16.995", "C 5.861 3.384 15.822", "C 7.327 5.922 15.822", "C 8.792 3.384 15.822", "C 11.723 6.767 18.211", "V 10.229 5.902 19.416", "V 11.723 8.489 19.410", "V 13.217 5.903 19.413", "V 14.654 8.458 19.394", "C 7.329 4.230 18.217", "C 8.792 6.764 18.217", "C 10.255 4.231 18.218", "C 13.193 7.614 20.635", "V 11.723 6.767 21.598", "V 13.277 9.253 21.725", "V 14.654 6.868 21.725", "V 16.031 9.253 21.725", "C 8.793 5.075 20.723", "C 10.253 7.614 20.635", "C 11.723 5.070 20.636", "C 14.654 8.457 22.819"]}}, "notes_on_the_results": {"doubts": ["From either of two starts, a single point for PBEsol's value kept under half the moments of the state that it repeats, so it may be another magnetic state's.", "From either of two starts, a single point for RPBE's value kept under half the moments of the state that it repeats, so it may be another magnetic state's.", "r²SCAN gave the host's atoms at the faces moments of up to 0.77 μB, though the crystal isn't a magnet. It tends to overstate metals' magnetism."]}, "run_times": ["r²SCAN relaxation of the crystal, in VASP (2 atoms): 183 s on 16 vCPUs (AMD EPYC).", "a search of cuts and their faces on the learned potential PET-MAD (14 atoms): 102 s on 16 vCPUs (Intel Xeon).", "r²SCAN relaxation of a slab, in VASP, 2 runs (14 atoms): 390 to 411 s each on 16 vCPUs (AMD EPYC).", "r²SCAN trial of moments, in VASP, 2 runs (14 atoms): 354 to 624 s each on 16 vCPUs (AMD EPYC, Intel Xeon).", "r²SCAN relaxation of a slab, from a shake, in VASP (14 atoms): 1,418 s on 16 vCPUs (Intel Xeon).", "r²SCAN single point of the closed cell, in VASP (14 atoms): 296 s on 16 vCPUs (Intel Xeon).", "r²SCAN single point of a slab, in VASP, 3 runs (14 atoms): 651 to 3,396 s each on 16 vCPUs (AMD EPYC, Intel Xeon).", "r²SCAN single point of a partly opened cut, in VASP, 11 runs (14 atoms): 244 to 7,617 s each on 16 vCPUs (AMD EPYC, Intel Xeon).", "PBEsol relaxation of the crystal, in VASP (2 atoms): 30 s on 16 vCPUs (Intel Xeon).", "PBEsol single point of the closed cell, in VASP (14 atoms): 222 s on 16 vCPUs (AMD EPYC).", "PBEsol single point of a slab, in VASP, 3 runs (14 atoms): 226 to 831 s each on 16 vCPUs (AMD EPYC, Intel Xeon).", "PBEsol single point of a partly opened cut, in VASP, 2 runs (14 atoms): 351 to 513 s each on 16 vCPUs (AMD EPYC).", "RPBE relaxation of the crystal, in VASP (2 atoms): 38 s on 16 vCPUs (AMD EPYC).", "RPBE single point of the closed cell, in VASP (14 atoms): 215 s on 16 vCPUs (AMD EPYC).", "RPBE single point of a slab, in VASP, 3 runs (14 atoms): 258 to 928 s each on 16 vCPUs (AMD EPYC).", "RPBE single point of a partly opened cut, in VASP, 2 runs (14 atoms): 468 to 692 s each on 16 vCPUs (AMD EPYC).", "r²SCAN+rVV10 single point of the closed cell, in VASP (14 atoms): 298 s on 16 vCPUs (AMD EPYC).", "r²SCAN+rVV10 single point of a slab, in VASP, 3 runs (14 atoms): 552 to 3,776 s each on 16 vCPUs (AMD EPYC).", "r²SCAN+rVV10 single point of a partly opened cut, in VASP (14 atoms): 1,024 s on 16 vCPUs (AMD EPYC).", "a search of faces in a wider cell on the learned potential PET-MAD, 5 runs (28 to 56 atoms): 210 to 2,792 s each on 16 vCPUs (AMD EPYC, Intel Xeon).", "r²SCAN relaxation of a slab, in VASP, 11 runs (56 atoms): 881 to 13,694 s each on 32 vCPUs (AMD EPYC, Intel Xeon).", "r²SCAN trial of moments, in VASP, 2 runs (56 atoms): 4,027 to 4,159 s each on 32 vCPUs (AMD EPYC).", "r²SCAN single point of a slab, in VASP, 2 runs (56 atoms): 1,522 to 29,863 s each on 32 vCPUs (AMD EPYC).", "PBEsol single point of a slab, in VASP, 3 runs (56 atoms): 1,559 to 11,059 s each on 32 vCPUs (AMD EPYC, Intel Xeon).", "RPBE single point of a slab, in VASP, 3 runs (56 atoms): 1,747 to 14,927 s each on 32 vCPUs (AMD EPYC, Intel Xeon).", "r²SCAN+rVV10 single point of a slab, in VASP, 2 runs (56 atoms): 2,305 to 28,019 s each on 32 vCPUs (AMD EPYC).", "r²SCAN phonons and stiffness of the unstrained crystal, in VASP (32 atoms): 2,044 s on 32 vCPUs (Intel Xeon)."]}